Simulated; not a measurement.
{"formula": "Ta6Fe7", "space_group": "R-3m", "property": "surface energy and work function", "of": {"face": "(0 0 0 1)", "terminations": ["3 Fe, with Ta at 1.18 Å beneath it as cut", "Ta, with Fe at 0.40 Å beneath it as cut"]}, "method": {"name": "r²SCAN on a slab", "program": "dft", "known_error": "In our r²SCAN tests on four faces of Fe and Ni, work functions were 0.25 to 1.0 eV too low, and Fe's mean surface energy matched measurement; other magnets' are untested."}, "notes": ["The slab was started in the crystal's magnetic order, and no other was tried at the face.", "The surface stress is rough: in our test on one face of a metal, it went from 0.8 to 1.9 N/m with the mesh and the thickness.", "The moments are sizes, for each element's outermost atoms, however deep those lie. Each is within a sphere whose radius is about 0.4 of its atom's shortest bond, so a change in that bond at the face changes the value by that alone.", "The cut breaks 43.4 Ta–Fe (2.79 to 2.93 Å), 14.5 Fe–Fe (2.46 Å) and 4.8 Ta–Ta (2.79 Å) bonds per nm², for the two new faces together.", "The slab's two sides differ, so its energy and stress are their means, and any pair of numbers is in the order of the terminations.", "The slab is bare and stoichiometric. A learned potential (PET-OMat) chose its cut and starting positions, from which r²SCAN relaxed it, with its middle held. A reconstruction may have been missed, and no other thickness was tried.", "The values leave out spin–orbit coupling.", "The remaining notes are on the crystal's structure and ground state.", "r²SCAN can give a metal moments that are too large, or that the real one lacks, and can choose the wrong order."], "values": {"mean_surface_energy_J_per_m2": 2.9, "work_function_eV": [4.87, 4.42], "mean_tensile_surface_stress_averaged_over_directions_N_per_m": 1.8, "outer_atoms_move_out_from_slab_middle_A": [{"Fe": -0.13}, {"Ta": -0.18}], "moment_within_spheres_of_topmost_atoms_μB": [{"Fe": 2.47}, {"Fe": 2.95}], "their_moment_within_spheres_in_the_crystal_μB": [{"Fe": 2.32}, {"Fe": 2.6}]}, "structure": {"cell": {"a": 4.891, "c": 26.875}, "sites": [["Ta", "6c", 0, 0, 0.1678], ["Ta", "6c", 0, 0, 0.3482], ["Ta", "6c", 0, 0, 0.452], ["Fe", "3a", 0, 0, 0], ["Fe", "18h", 0.1674, 0.8326, 0.9254]], "relaxed_in": "r²SCAN", "starting_structure": "a calculated one from the Materials Project", "slab": {"atoms": 26, "thickness_A": 17.9, "surface_cell": {"a": 4.89, "b": 4.89, "gamma": 120.0}}}, "ground_state": {"method": "r²SCAN", "program": "dft", "energy_above_hull_meV_per_atom": 0, "magnetic_order": "antiferromagnetic"}, "notes_on_the_results": {"notes": ["Another cut of this face gives 3.05 J/m², as the mean of its two sides."]}, "run_times": {"this_property": ["The learned potential PET-OMat, first guess at the structure, which DFT may not use (26 atoms): 10 s on 4 vCPUs (AMD EPYC).", "The learned potential PET-OMat, screening and relaxations of candidate slabs, 3 runs (at most 96 atoms): from 65 s (1 face) to 2.1 min (5 faces) on 16 vCPUs (AMD EPYC), summing to 4.5 min.", "r²SCAN relaxation in a fixed cell, 6 runs (spin-polarised, cell with vacuum): from 66 s (26 atoms, 64 k-points, 5 steps) to 10 min (78 atoms, 16 k-points, 7 steps) on 16 vCPUs (AMD EPYC), summing to 36 min.", "r²SCAN single point, 9 runs (spin-polarised): from 61 s (26 atoms, 144 k-points, cell with vacuum) to 8.9 min (78 atoms, 36 k-points, cell with vacuum) on 16 vCPUs (AMD EPYC), summing to 41 min.", "Together these used 22 vCPU-hours.", "These runs were for 6 cuts of its faces together."]}}